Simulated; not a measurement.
{"formula": "V12Cr", "space_group": "R-3m", "property": "magnetic ground state among collinear orders", "method": {"name": "r²SCAN", "program": "dft", "known_error": "On metals of V to Ni other than oxides and halides in our tests, it told rightly whether a magnet has a net moment or is an antiferromagnet in 82 of 96, made strong magnets' net moments 14% too large on average, and gave moments to 13 of 22 that have no magnetic order. Its competing phases and elements may have used any of our builds. Put on one zero, their energies agreed within 0.13 meV per atom in nine of ten, but about one magnetic run in fifty ended in another state."}, "notes": ["The moments are spins alone, and a site's is that within a sphere whose radius is about 0.4 of its atom's shortest bond.", "A label such as V1 counts that element's sites, in the structure's order.", "The polarisation is averaged over about 0.1 eV.", "Moments that are too large can reverse the polarisation's sign, as they do in iron.", "r²SCAN puts the magnetic metals Cr, Fe and Co too low in energy beside many of their compounds, so one that has been made can seem unstable, most of all where that element is among its competing phases.", "In our tests r²SCAN made most magnetic metals' net moments too large, a few by over half. A weak moment can be several times too large, and even a large one may not be real."], "caution": "Some of these results are doubtful; see the notes after them.", "structure": {"cell": {"a": 4.888, "c": 25.739}, "sites": [["V", "6c", 0, 0, 0.1673], ["V", "6c", 0, 0, 0.3516], ["V", "6c", 0, 0, 0.4558], ["V", "18h", 0.1652, 0.8348, 0.7411], ["Cr", "3a", 0, 0, 0]], "relaxed_in": "r²SCAN", "starting_structure": "a calculated one from the Open Quantum Materials Database"}, "values": {"magnetic_order": "ferrimagnetic", "kind_of_order_is_decided_in_this_method": true, "net_moment_μB_per_formula_unit": 0.26, "magnetisation_T": 0.017, "site_moments_μB": {"V1": -1.32, "V2": -0.15, "V3": 1.03, "V4": 0.17, "Cr": -0.3}, "spin_polarisation_at_fermi_level_percent": 20, "list_of_orders": [{"order": "spins opposed in none of the V1–V1 pairs at 2.82 Å and all of the V1–V3 pairs at 3.01 Å (0.8 to 1.1 μB on only 2/3 of the V)", "energy_meV_per_magnetic_atom": -31}, {"order": "spins opposed in all of the V2–V3 pairs at 2.67 Å, 2/3 of the V1–V1 pairs at 2.82 Å and 2/3 of the V1–V3 pairs at 3.01 Å (0.4 μB on V)", "energy_meV_per_magnetic_atom": -5.0}, {"order": "no moments", "energy_meV_per_magnetic_atom": 0}]}, "ground_state": {"method": "r²SCAN", "program": "dft", "energy_above_hull_meV_per_atom": 90}, "notes_on_the_results": {"notes": ["By their coarse meshes of k-points, the list's energies can be several meV off.", "Another structure of this formula, one from our own calculations in space group I4/m, lies 83 meV per atom below the crystal.", "Spins are parallel out to 2.82 Å, and opposed in all of the V1–V3 pairs at 3.04 Å. That leaves out the V atoms with smaller moments.", "This is the lowest state found from 25 collinear starts. The list's distances and energies, per magnetic atom, are from rougher runs with fewer k-points, on the structure relaxed from parallel spins. The order that ends lowest has all of V2–V3 at 2.67 Å, none of V1–V1 at 2.82 Å and all of V1–V3 at 3.01 Å opposed. With the two compared states relaxed and with the full k-points, this state lies 44 meV per magnetic atom below the state without moments. The atoms that count as magnetic here are 1/3 of the V."]}}